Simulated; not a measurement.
{"formula": "CaMo2O(PO4)2", "space_group": "Pnma", "property": "refractive index and optical absorption", "method": {"name": "r²SCAN+U by independent particles, moved to HSE06's gap, without excitons, local fields, phonons or spin–orbit coupling", "program": "dft", "known_error": "We have no test on magnets, and in our tests on 54 other crystals with direct gaps over 1.2 eV, it missed the refractive index measured below the gap by 3% on average."}, "notes": ["In a magnet one shift for all transitions is crude, and those within an ion's own shell, which colour many such crystals, are missing.", "The onsets share the error of HSE06's gap. In our one test on a magnet of a 4d or 5d metal HSE06's gap was about 2 eV wider than the measured one, and in 44 magnetic insulators of 3d metals it missed by 0.7 eV on average.", "Coordinates of k are in the reciprocal axes of the conventional cell.", "The remaining notes are on the crystal's structure and ground state.", "The gap in r²SCAN+U may be too narrow, but a U on Mo or W can also open a gap in a crystal that is really a metal.", "r²SCAN+U can choose the wrong magnetic order, or give one to a crystal that really has none."], "caution": "Some of these results are doubtful; see the notes after them.", "values": {"refractive_index_at_long_wavelengths": 1.86, "electronic_permittivity": 3.47, "refractive_index_at_589_nm": 1.9, "refractive_index_at_589_nm_by_polarisation": {"along a": 1.92, "along b": 1.91, "along c": 1.88}, "birefringence_at_long_wavelengths": 0.044, "birefringence_at_589_nm": 0.043, "abbe_number": 28, "onset_of_direct_absorption_at_1_per_μm_eV": 3.34, "onset_above_band_gap_eV": 0.49, "onset_of_direct_absorption_at_10_per_μm_eV": 5.11, "direct_absorption_at_589_nm_per_μm": 0, "efficiency_of_an_ideal_solar_cell_0.5_μm_thick_by_direct_absorption_percent": 1.5}, "structure": {"cell": {"a": 14.896, "b": 6.663, "c": 7.229}, "sites": [["Ca", "4c", 0.2186, 0.25, 0.0979], ["Mo", "4a", 0, 0, 0], ["Mo", "4c", 0.1229, 0.25, 0.6357], ["P", "4c", 0.3089, 0.25, 0.5977], ["P", "4c", 0.4262, 0.25, 0.1249], ["O", "4c", 0.0634, 0.25, 0.8862], ["O", "4c", 0.2396, 0.25, 0.4371], ["O", "4c", 0.2496, 0.25, 0.7738], ["O", "4c", 0.4799, 0.25, 0.312], ["O", "4c", 0.4914, 0.25, 0.9668], ["O", "8d", 0.1339, 0.5582, 0.0961], ["O", "8d", 0.1375, 0.5685, 0.6238]], "relaxed_in": "r²SCAN+U (U = 2.7 eV on Mo)", "starting_structure": "a calculated one from the Alexandria database"}, "ground_state": {"method": "r²SCAN+U", "program": "dft", "energy_above_hull_meV_per_atom": 0, "magnetic_order": "antiferromagnetic"}, "notes_on_the_results": {"notes": ["Every transition is moved down by 0.30 eV, which makes the least direct gap 2.85 eV, as in HSE06. That is also its band gap.", "The transition across r²SCAN+U's least direct gap, at the zone-boundary point k = (0.5, 0, 0), is forbidden or nearly so: its Kane energy 2|p|²/m is under 0.01 eV. No transition at that point up to 3.0 eV higher has a mean Kane energy of 1 eV.", "Direct absorption that is under 1 per μm, but can still matter in a thick piece, begins at the least direct gap of 2.85 eV.", "Some polarisation reaches 1 per μm at 3.31 eV, and at 3.70 eV all of them do, a spread of 0.39 eV. By axis, it is first reached at 3.40 eV along a, 3.70 eV along b and 3.31 eV along c. In between, the strongest absorption falls back to 1.6 per μm, at 3.53 eV.", "Up to 10 eV, the mean ε₂, smoothed by 0.1 eV, has peaks of 0.73 at 4.6 eV, 0.60 at 5.1 eV and 3.6 at 8.3 eV.", "Sunlight (AM1.5G) offers 2.7 mA/cm² above the band gap of 2.85 eV, of which a film 500 nm thick on a mirror, with no reflection at its front, absorbs 0.7. With only the radiative loss of a perfect absorber with that gap, a film's efficiency would be 1.5%.", "HSE06 can hold up moments and open a false gap in a compound of a 4d or 5d metal that is really a metal, as many ruthenates and molybdates are.", "The remaining notes are on the crystal's structure and ground state.", "In rougher runs, whose k-points may differ, another magnetic order lies only 2.3 meV per Mo above the one that is given, and has a gap in r²SCAN+U that is about 0.4 eV wider.", "A U works against bonds between atoms of Mo or W, and favours moments in their place. In this crystal, atoms of Mo or W have moments, and their polyhedra share edges or faces. Not all such neighbours really bond. But if these do, their moments, their couplings and the gap may be false, and a form with shorter bonds may be more stable. An oxide may also seem much more stable than it is: of 36 with such moments, the U lowered the energy above the hull in 28, and by over 100 meV per atom in 11."]}, "run_times": {"this_property": ["HSE06 single point with band energies (56 atoms, 8 k-points, bands at 2 k-points, spin-polarised): 93 s on 32 vCPUs (Intel Xeon).", "PBEsol+U single point (56 atoms, 4 k-points, spin-polarised): 46 s on 4 vCPUs (Intel Xeon).", "HSE06 single point (56 atoms, 8 k-points, spin-polarised): 1.9 min on 32 vCPUs (Intel Xeon).", "r²SCAN+U single point with independent-particle optics (56 atoms, 60 k-points, 30-point k-mesh for the optics, 422 bands, k·p interpolation between the k-points, spin-polarised): 4.8 min on 16 vCPUs (Intel Xeon).", "r²SCAN+U single point with independent-particle optics (56 atoms, 60 k-points, 1 k-point for the optics, 145 empty bands, spin-polarised): 1.7 min on 16 vCPUs (AMD EPYC).", "Together these used 3.6 vCPU-hours."]}}